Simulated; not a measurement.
{"material": "amorphous SiO₂/largely crystalline HfO₂ with an oxide layer of 50% Mg and 50% Sr", "family": "dipole layers between amorphous silica and largely crystalline hafnia", "design": {"dopant": "Mg", "codopant": "Sr", "share": 50}, "added_cations_1e14_per_cm2": {"Mg": 3.63, "Sr": 3.63}, "method": "Learned potentials made this structure. NEP89 quenched the two films, and PET-MAD relaxed them, and then, with every mass set to 25 u, melted the middle of the stack at 5000 K, held it at 3200 K for 4.5 ps, cooled it to 1400 K in 9 ps and then to 100 K, and relaxed it. r²SCAN at 500 eV (PAW, Γ point, dipole correction) then relaxed it for up to 12 steps, towards 0.12 eV/Å. Atoms tagged 0 stayed where the potentials put them, and those tagged 2 moved as one body. The undoped stacks' and crystalline oxides' values were calculated beforehand in the DFT code, with the same PAW files. A threshold shift is the vacuum step of a blank, which is the same stack with a layer of HfO₂, less this stack's.", "check_against_measurements": "This method missed its check: for six elements, differences between mean shifts were 0.32 V off, where 0.25 was allowed and predicting no change gives 0.44. That supports a large change's direction, and not its size. The other quantities are unchecked. Measured with Sr alone, in other stacks: the most negative of five caps of unknown dose (Kirsch et al., Applied Physics Letters, 2008), whose shifts were 0.25 to 0.6 V in size (Sivasubramani et al., VLSI Symposium 2007).", "limits": "There is no silicon channel, gate metal or fixed charge, and the layer was put at the interface by hand. The potentials have no explicit long-range electrostatics. PET-MAD's energies favour large dipoles more than r²SCAN's do, so it probably exaggerates differences between layers. The slab's free faces can set its gap. The melt's height is fixed by an assumed volume for each oxide, which the added thickness mostly repeats.", "note": "This is one small glass. Its step scatters from glass to glass by 0.6 to 1.2 V, depending on the layer, so only the mean of many is a prediction. A state's shares are as the DFT code divides it among the atoms, and another division would give other shares.", "zero_of_the_shifts": "The blank only adds HfO₂ to HfO₂, which should shift nothing, yet its vacuum step lies 0.26 ± 0.05 V from that of the stack with no layer, for an unknown cause. So the zero of these shifts is unsure by about that much, and those from the blank were mostly more negative than the measured ones.", "threshold_shift_of_all_cells_V": {"mean": -0.717, "standard_error": 0.08, "cells": 128, "mean_from_the_stack_with_no_layer": -0.452}, "r2SCAN": {"vacuum_step_hafnia_less_silica_eV": 0.244, "slab_gap_eV": 3.723, "highest_filled_state_shares": {"Si": 0.0, "O": 0.95, "Hf": 0.04, "Sr": 0.0, "Mg": 0.0}, "lowest_empty_state_shares": {"Si": 0.13, "O": 0.65, "Hf": 0.02, "Sr": 0.13, "Mg": 0.06}, "threshold_shift_V": -1.724, "largest_force_left_eV_per_angstrom": 0.076, "dopants": {"Mg": {"effective_coordination_number": 3.88, "oxygen_bond_angstrom": 1.989, "share_of_its_oxygens_on_Si": 0.57, "share_of_its_oxygens_on_Hf": 0.57}, "Sr": {"effective_coordination_number": 4.79, "oxygen_bond_angstrom": 2.48, "share_of_its_oxygens_on_Si": 0.47, "share_of_its_oxygens_on_Hf": 0.53}}, "Si_O_Si_bridges": 43, "oxygens_on_one_Si": 10, "O_O_bonds": 0}, "structure_from_the_learned_potentials": {"cell_angstrom": [10.5, 10.5, 28.0], "elements": "Si O Si O O O O O O Si O O Si O O O Si O O O Si O O O Si O O O O O Si O Si Si Si Si Si Si O O O O O Si Si O O O Si O O Si O Si Si O O Si O Si O O O O Si O O O O O Si O O Hf O O O O O O O O Hf Hf O Hf O O Hf O O O O O O O O O Hf Hf Hf Hf Hf Hf Hf O Hf O O O O O Hf Hf Hf Hf O O O Hf O O O Hf O O O Hf O O O O O Hf Hf O O O O Hf O Hf O O O Sr O Mg O Sr Mg O O O O Mg Sr Sr O Mg", "tags": "0010100110000100011111110000010100001110001101101101011001100100011011102112212211121121212121122212121112211112112122112222112222121221121212211111111111111111", "positions_angstrom": [[4.132, 8.754, 5.733], [2.688, 8.373, 5.032], [7.84, 0.678, 14.207], [7.721, 10.191, 6.095], [7.193, 1.794, 15.21], [3.812, 10.216, 6.341], [1.936, 1.716, 5.852], [4.417, 2.555, 10.022], [4.274, 9.229, 11.927], [5.612, 3.394, 6.445], [0.353, 2.418, 7.942], [10.269, 0.332, 6.448], [8.254, 7.881, 8.269], [8.875, 4.876, 10.255], [8.756, 3.938, 7.704], [3.432, 5.638, 8.152], [9.342, 2.672, 8.535], [2.703, 1.038, 10.869], [3.298, 8.054, 9.582], [6.83, 2.889, 10.612], [4.486, 8.829, 10.396], [5.503, 5.089, 10.141], [8.579, 3.372, 12.469], [1.392, 6.384, 9.853], [0.407, 1.832, 6.403], [3.043, 1.366, 8.121], [9.001, 9.326, 8.252], [4.945, 4.82, 6.022], [0.233, 7.231, 5.353], [1.326, 8.37, 11.744], [9.237, 6.753, 5.792], [4.656, 10.29, 9.581], [8.638, 3.799, 6.077], [2.546, 6.866, 8.777], [3.883, 5.871, 6.597], [1.753, 7.31, 5.879], [0.977, 6.87, 11.368], [7.033, 2.722, 12.246], [2.746, 3.272, 12.587], [9.83, 2.774, 5.576], [2.514, 5.866, 5.701], [5.71, 3.415, 8.05], [0.508, 3.851, 11.479], [1.46, 4.266, 12.723], [7.04, 8.724, 5.876], [4.63, 6.341, 12.398], [9.464, 0.73, 14.318], [8.46, 1.379, 8.057], [5.641, 3.554, 9.685], [9.478, 2.409, 10.122], [4.424, 7.41, 6.622], [8.536, 6.321, 10.907], [5.634, 8.903, 5.071], [5.669, 6.325, 11.244], [9.464, 3.67, 11.151], [9.16, 6.843, 7.414], [8.917, 5.226, 5.364], [3.759, 1.154, 9.591], [8.281, 7.436, 9.783], [3.354, 1.25, 6.553], [6.888, 8.104, 7.397], [9.877, 6.693, 11.722], [7.098, 3.296, 5.78], [4.581, 2.198, 6.041], [8.854, 0.055, 7.207], [1.265, 1.104, 12.866], [3.888, 1.102, 13.533], [1.863, 7.658, 7.498], [7.234, 6.217, 11.824], [5.7, 7.737, 10.338], [2.74, 1.627, 12.467], [8.114, 7.74, 5.129], [9.08, 1.558, 22.914], [6.748, 1.703, 17.348], [7.912, 1.662, 19.233], [6.271, 1.556, 22.964], [9.081, 5.06, 22.912], [7.943, 5.066, 19.34], [1.341, 3.307, 21.153], [3.836, 8.556, 22.915], [2.692, 8.543, 19.284], [2.76, 10.307, 17.416], [1.456, 8.442, 17.523], [10.375, 10.305, 22.541], [7.797, 10.467, 17.29], [4.124, 3.285, 18.805], [3.831, 1.563, 22.91], [5.473, 3.459, 17.145], [7.708, 1.558, 21.441], [2.701, 1.594, 19.294], [3.872, 6.806, 20.955], [0.189, 3.427, 17.151], [9.087, 8.559, 22.915], [4.512, 9.078, 14.829], [5.154, 8.714, 18.54], [3.828, 5.06, 22.916], [6.27, 5.056, 22.966], [3.866, 3.314, 20.955], [6.601, 5.061, 17.764], [5.125, 6.807, 22.541], [3.344, 0.026, 15.439], [2.46, 5.058, 21.439], [9.316, 3.306, 18.846], [9.25, 6.819, 18.76], [4.18, 6.871, 18.76], [6.591, 3.307, 21.152], [10.378, 6.807, 22.537], [2.68, 3.35, 17.389], [1.742, 8.948, 15.44], [8.026, 8.504, 19.278], [10.419, 1.577, 18.993], [9.117, 3.306, 20.958], [1.468, 5.06, 17.784], [1.395, 1.645, 17.627], [7.708, 5.058, 21.441], [4.094, 10.3, 18.939], [9.12, 10.306, 20.957], [1.022, 5.058, 22.962], [5.215, 5.033, 19.232], [9.167, 10.233, 18.766], [1.021, 1.556, 22.968], [6.277, 8.559, 22.967], [6.594, 10.306, 21.149], [5.121, 3.308, 22.539], [2.697, 6.755, 17.376], [5.255, 1.468, 18.814], [6.596, 6.808, 21.154], [5.128, 10.306, 22.539], [1.344, 10.308, 21.153], [3.871, 10.304, 20.958], [10.474, 8.464, 18.899], [9.121, 6.809, 20.955], [8.071, 6.417, 17.087], [2.464, 8.558, 21.441], [2.457, 1.558, 21.442], [10.467, 5.071, 19.124], [2.723, 5.043, 19.334], [1.347, 6.809, 21.147], [7.205, 9.709, 14.298], [10.371, 3.306, 22.541], [0.13, 10.273, 17.249], [7.713, 8.558, 21.442], [1.028, 8.556, 22.964], [1.571, 1.273, 15.569], [5.372, 6.488, 17.148], [6.538, 8.504, 16.467], [4.906, 1.014, 16.173], [0.257, 10.193, 15.334], [1.728, 5.855, 12.463], [9.325, 4.931, 15.558], [0.389, 2.115, 14.28], [8.011, 3.447, 17.251], [0.228, 6.628, 17.067], [5.94, 3.352, 13.176], [7.304, 1.131, 12.654], [5.31, 2.384, 14.711], [0.428, 10.42, 11.004], [3.103, 7.623, 13.573], [0.655, 4.035, 14.1], [5.497, 9.809, 13.292]]}, "structure_after_r2SCAN": {"cell_angstrom": [10.5, 10.5, 28.0], "elements": "Si O Si O O O O O O Si O O Si O O O Si O O O Si O O O Si O O O O O Si O Si Si Si Si Si Si O O O O O Si Si O O O Si O O Si O Si Si O O Si O Si O O O O Si O O O O O Si O O Hf O O O O O O O O Hf Hf O Hf O O Hf O O O O O O O O O Hf Hf Hf Hf Hf Hf Hf O Hf O O O O O Hf Hf Hf Hf O O O Hf O O O Hf O O O Hf O O O O O Hf Hf O O O O Hf O Hf O O O Sr O Mg O Sr Mg O O O O Mg Sr Sr O Mg", "tags": "0010100110000100011111110000010100001110001101101101011001100100011011102112212211121121212121122212121112211112112122112222112222121221121212211111111111111111", "positions_angstrom": [[4.132, 8.754, 5.733], [2.688, 8.373, 5.032], [7.675, 0.692, 14.074], [7.721, 10.191, 6.095], [7.002, 1.794, 15.058], [3.812, 10.216, 6.341], [1.936, 1.716, 5.852], [4.381, 2.595, 10.011], [4.166, 9.232, 11.88], [5.612, 3.394, 6.445], [0.353, 2.418, 7.942], [10.269, 0.332, 6.448], [8.254, 7.881, 8.269], [8.763, 4.892, 10.243], [8.756, 3.938, 7.704], [3.432, 5.638, 8.152], [9.342, 2.672, 8.535], [2.642, 1.06, 10.802], [3.298, 8.068, 9.533], [6.782, 2.956, 10.601], [4.458, 8.853, 10.372], [5.491, 5.15, 10.074], [8.494, 3.386, 12.473], [1.363, 6.393, 9.813], [0.407, 1.832, 6.403], [3.043, 1.366, 8.121], [9.001, 9.326, 8.252], [4.945, 4.82, 6.022], [0.233, 7.231, 5.353], [1.261, 8.407, 11.656], [9.237, 6.753, 5.792], [4.652, 10.322, 9.57], [8.638, 3.799, 6.077], [2.546, 6.866, 8.777], [3.883, 5.871, 6.597], [1.753, 7.31, 5.879], [0.933, 6.899, 11.323], [6.91, 2.783, 12.239], [2.667, 3.327, 12.485], [9.83, 2.774, 5.576], [2.514, 5.866, 5.701], [5.71, 3.415, 8.05], [0.404, 3.934, 11.42], [1.386, 4.317, 12.648], [7.04, 8.724, 5.876], [4.556, 6.349, 12.321], [9.295, 0.782, 14.132], [8.46, 1.379, 8.057], [5.602, 3.601, 9.673], [9.422, 2.425, 10.118], [4.424, 7.41, 6.622], [8.484, 6.341, 10.907], [5.634, 8.903, 5.071], [5.629, 6.364, 11.206], [9.362, 3.691, 11.138], [9.16, 6.843, 7.414], [8.917, 5.226, 5.364], [3.747, 1.179, 9.59], [8.256, 7.457, 9.781], [3.354, 1.25, 6.553], [6.888, 8.104, 7.397], [9.838, 6.69, 11.7], [7.098, 3.296, 5.78], [4.581, 2.198, 6.041], [8.854, 0.055, 7.207], [1.09, 1.228, 12.69], [3.738, 1.128, 13.413], [1.863, 7.658, 7.498], [7.18, 6.265, 11.824], [5.685, 7.782, 10.318], [2.604, 1.686, 12.373], [8.114, 7.74, 5.129], [8.848, 1.592, 22.628], [6.57, 1.709, 17.172], [7.703, 1.692, 18.975], [6.039, 1.589, 22.678], [8.849, 5.094, 22.625], [7.711, 5.112, 19.047], [1.109, 3.341, 20.866], [3.604, 8.59, 22.629], [2.478, 8.554, 18.999], [2.522, 10.337, 17.203], [1.242, 8.474, 17.283], [10.143, 10.339, 22.254], [7.614, 10.495, 17.043], [3.886, 3.327, 18.53], [3.599, 1.597, 22.624], [5.245, 3.489, 16.744], [7.476, 1.591, 21.155], [2.486, 1.646, 19.014], [3.64, 6.84, 20.669], [-0.044, 3.438, 16.875], [8.855, 8.592, 22.628], [4.393, 9.128, 14.714], [4.927, 8.753, 18.288], [3.596, 5.094, 22.629], [6.038, 5.09, 22.679], [3.634, 3.348, 20.669], [6.367, 5.089, 17.46], [4.893, 6.841, 22.255], [3.182, 0.057, 15.266], [2.228, 5.092, 21.153], [9.102, 3.344, 18.578], [9.016, 6.849, 18.486], [3.946, 6.906, 18.476], [6.359, 3.341, 20.865], [10.146, 6.841, 22.25], [2.459, 3.385, 17.098], [1.591, 8.979, 15.197], [7.798, 8.521, 18.972], [10.199, 1.604, 18.731], [8.885, 3.34, 20.671], [1.242, 5.092, 17.493], [1.176, 1.671, 17.381], [7.476, 5.091, 21.154], [3.91, 10.367, 18.665], [8.888, 10.339, 20.671], [0.789, 5.092, 22.676], [4.995, 5.041, 18.925], [8.977, 10.245, 18.505], [0.789, 1.59, 22.682], [6.045, 8.592, 22.68], [6.362, 10.34, 20.862], [4.888, 3.341, 22.252], [2.477, 6.781, 17.067], [5.052, 1.569, 18.622], [6.364, 6.842, 20.868], [4.896, 10.339, 22.253], [1.112, 10.341, 20.866], [3.639, 10.338, 20.672], [10.258, 8.487, 18.65], [8.889, 6.842, 20.668], [7.841, 6.433, 16.798], [2.231, 8.592, 21.155], [2.225, 1.592, 21.155], [10.251, 5.101, 18.835], [2.501, 5.087, 19.036], [1.115, 6.843, 20.86], [7.081, 9.708, 14.119], [10.139, 3.34, 22.255], [-0.075, 10.286, 16.985], [7.48, 8.591, 21.156], [0.795, 8.59, 22.678], [1.404, 1.292, 15.339], [5.133, 6.524, 16.865], [6.366, 8.526, 16.269], [4.729, 0.989, 16.083], [0.11, 10.212, 15.076], [1.694, 5.892, 12.397], [9.111, 4.995, 15.312], [0.19, 2.196, 14.145], [7.783, 3.477, 17.007], [-0.008, 6.673, 16.793], [5.833, 3.457, 13.153], [7.102, 1.175, 12.547], [5.143, 2.604, 14.779], [0.353, 10.418, 10.889], [3.056, 7.565, 13.614], [0.576, 4.104, 14.016], [5.339, 9.955, 13.204]]}, "run_times": ["melt and quench of 2 cells with the learned potential PET-MAD, 64 runs (160 atoms): 1,977 to 6,755 s each on 4 vCPUs (AMD EPYC, Intel Xeon).", "r²SCAN relaxation, 128 runs (160 atoms): 87 to 1,146 s each on 16 vCPUs (AMD EPYC, Intel Xeon).", "HSE06 single point, 4 runs (160 atoms): 406 to 487 s each on 16 vCPUs (AMD EPYC)."]}